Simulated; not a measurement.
{"formula": "Cu(IO3)(OH)", "space_group": "Pnma", "property": "electric field gradients and quadrupole couplings", "method": {"name": "r²SCAN+rVV10", "program": "dft", "known_error": "In our tests on 74 crystals, none a known magnet or with a U, 83 quadrupole couplings lay typically 10% from the measured ones, but small ones can be far off, and in four salts with nearly degenerate d orbitals Fe's Mössbauer splittings were mostly 1.6 to 3 times too large."}, "notes": ["The gradients are for atoms at rest. Vzz is the tensor's principal value of largest size. A coupling is the size of eQVzz/h, for the isotope's tabulated quadrupole moment Q (Stone, IAEA, INDC(NDS)-0833, 2021). A site's number counts its element's sites in the structure's order.", "Spin–orbit coupling is left out, which can move the gradients at and beside I. In our tests it moved some heavy elements' by next to nothing, and Bi's in Bi₂Se₃ by over half.", "The gradients are those of the magnetic state, whose order, uneven filling of the orbitals or slight distortion can give a site a gradient or an asymmetry that the structure's symmetry forbids. Where it makes a site's atoms differ, the largest is given. An NQR line leaves out the hyperfine field of that order, which would split it.", "Our tests had no ²H. Where water or a CH₃, NH₃ or NH₄ group turns, a measured coupling is an average, and can be far smaller.", "The remaining notes are on the crystal's structure and ground state.", "Without a U, the gap in r²SCAN+rVV10 of a compound with moments on an open d shell can be several times too narrow.", "r²SCAN+rVV10 can choose the wrong magnetic order, or give one to a crystal that really has none."], "caution": "The crystal's structure or ground state is in some doubt; see the notes after the results.", "structure": {"cell": {"a": 10.945, "b": 6.753, "c": 4.479}, "sites": [["Cu", "4a", 0, 0, 0], ["H", "4c", -0.0051, 0.25, 0.4107], ["I", "4c", 0.2397, 0.25, 0.0245], ["O", "4c", 0.0254, 0.25, 0.2042], ["O", "4c", 0.3797, 0.25, 0.8098], ["O", "8d", 0.1592, 0.051, 0.8149]], "relaxed_in": "r²SCAN+rVV10", "starting_structure": "a measured one from the Crystallography Open Database"}, "values": {"sites": {"Cu": {"Vzz_1e21_V_per_m2": -12.1, "asymmetry": 0.14, "Vzz_axis": "at 85° to its shortest bond (to O)", "isotope": "63Cu", "quadrupole_coupling_size_MHz": 64.1, "highest_NQR_line_MHz": 32.2}, "H": {"Vzz_1e21_V_per_m2": 3.39, "asymmetry": 0.06, "isotope": "2H", "quadrupole_coupling_size_MHz": 0.234, "highest_NQR_line_MHz": 0.179}, "I": {"Vzz_1e21_V_per_m2": -53.9, "asymmetry": 0.16, "isotope": "127I", "quadrupole_coupling_size_MHz": 897, "highest_NQR_line_MHz": 268}, "O1": {"Vzz_1e21_V_per_m2": -8.79, "asymmetry": 0.72, "isotope": "17O", "quadrupole_coupling_size_MHz": 5.44, "highest_NQR_line_MHz": 1.51}, "O2": {"Vzz_1e21_V_per_m2": 14.6, "asymmetry": 0.19, "isotope": "17O", "quadrupole_coupling_size_MHz": 9.04, "highest_NQR_line_MHz": 2.69}, "O3": {"Vzz_1e21_V_per_m2": 13.5, "asymmetry": 0.57, "isotope": "17O", "quadrupole_coupling_size_MHz": 8.35, "highest_NQR_line_MHz": 2.37}}}, "ground_state": {"method": "r²SCAN+rVV10", "program": "dft", "energy_above_hull_meV_per_atom": 0, "magnetic_order": "antiferromagnetic"}, "notes_on_the_results": {"notes": ["Among the atoms of Cu, Vzz lies along 4 different directions.", "By Löwdin's projections, Cu's d orbitals hold 9.27 electrons, and dxy + dx²−y² − (dxz + dyz)/2 − dz² is −0.60, with z along the axis of Vzz. These counts move charge from anions to cations, so they compare only between sites with like neighbours, and to about 0.03 electron. A positive imbalance makes Vzz more positive, but uneven p orbitals, which aren't counted, often outweigh it.", "The remaining notes are on the crystal's structure and ground state.", "Its cell's c ends 6% shorter than in the measured structure from which it began. The calculation leaves out thermal and zero-point expansion."]}, "run_times": {"this_property": ["r²SCAN+rVV10 single point with electric field gradients (28 atoms, 126 k-points, spin-polarised): 55 s on 16 vCPUs (AMD EPYC).", "r²SCAN+rVV10 single point (28 atoms, 126 k-points, spin-polarised): 76 s on 16 vCPUs (AMD EPYC).", "Together these used 35 vCPU-minutes."]}}